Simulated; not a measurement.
{"material": "Cr on BP(001)", "family": "semiconductors under one contact", "design": {"semiconductor": "BP", "face": "(001)", "contact": "Cr"}, "name": "Cr on BP(001)", "semiconductor": "BP", "semiconductor_face": "(001)", "contact": "Cr", "contact_structure": "bcc", "contact_space_group": "Im-3m", "spin": "none, so any magnetic order is left out", "terminating_element": null, "segregated_element": null, "method": "Periodic cells of alternating semiconductor and contact, each with two interfaces and its own orientation of the contact, which takes the strain. The learned potential PET-MAD chose each cell's endings and arrangement. Our DFT code then relaxed all but the semiconductor's middle in r²SCAN (PAW, 480 eV). A barrier joins r²SCAN's Fermi level to the bulk's HSE06 band edges through the electrostatic potential in that middle, with spin–orbit coupling in the valence edge. It and the interface energy are means of the cell's two interfaces. The interface energy is against the bulk semiconductor and the strained contact, whose strain energy is the learned potential's, at the chemical potentials given, which are in the middle of any range that is left free, and against the pure element for any added atoms. That with no reservoir has each cell at the potentials that favour it least, of those that the two crystals allow. A relaxation has settled once its forces are under 0.12 eV/Å and the next step promises under 0.03 eV, or once they are under 0.35 eV/Å and two steps have gained under 0.03 eV.", "check_against_measurements": {"summary": "The calculated electron barriers were compared with 84 published values, for cleanly laid metals and a few silicides on 16 semiconductors, and their difference between two semiconductors under one contact was 0.42 eV off (root mean square), or 0.38 eV without two partly finished cases. Diamond, SiC, GaN and ZnO were then set aside, as their barriers had been 0.6 to 1.2 eV off in separate checks of changing the contact, and on the other eleven it was 0.30 eV off, against 0.58 eV for predicting none, with barriers that were 0.16 eV too low on average, and nearly 0.4 eV on ZnS, ZnTe and CdTe. The difference between two contacts on one III–V crystal was worse than predicting none, and so was that between two nitrides or other such compounds on Si or Ge. On Ge, counting a later comparison, six of the seven contacts that were calculated under 0.35 eV measure 0.49 to 0.60. The ordered alloys, InAs, GaSb, AlSb, AlP, BP, BAs, BeTe, CdSe, the polar faces of CdS, compound contacts on any of these but Si and Ge, hole barriers, interface energies and the effect of changing the face are unchecked.", "properties": {"electron barrier": {"bar": "missed, with an error in a change of 0.42 eV, against a bar of 0.40 and 1.50 for predicting no change, once two partly finished cases are counted", "least_change_taken_as_resolved": "0.45 eV"}}, "failed": {"a barrier's change between two contacts on one III–V crystal": "an error in a change of 0.22 eV, against a bar of 0.40 and 0.17 for predicting no change", "a barrier's change between two nitrides or other such compounds on Si or Ge": "an error in a change of 0.36 eV, against a bar of 0.40 and 0.26 for predicting no change"}}, "notes": ["every interface is clean and at 0 K; the search lets the outer 3 to 4 Å of each crystal mix, which for a reactive metal can take up most or all of the contact, as that may be only 11 Å thick", "the search is short and can miss the lowest arrangement, and the barriers have no image lowering or band bending", "the k-mesh is shifted to leave out the zone's centre, so states at a band's very edge aren't sampled; a negative barrier means that the Fermi level lies in the band, and its size is rough", "VASP supplied the band edges' small steps from the k-mesh to the true extrema, and the spin–orbit shift"], "caution": "Some of these results are doubtful; see the notes after them.", "electron_barrier_eV": 0.95, "hole_barrier_eV": 1.0, "hse06_band_gap_eV": 1.95, "interface_energy_J_per_m2": 1.51, "interface_energy_with_no_reservoir_J_per_m2": 1.97, "values_are": "means over the cells", "cells_without_a_result": 0, "barrier_standard_error_eV": 0.14, "barrier_standard_error_is": "from the difference between a cell's two interfaces", "chemical_potentials_against_the_elements_eV": {"B": -0.48, "P": -0.48, "Cr": 0.0}, "cells": [{"contact_face": "(110)", "contact_strains_percent": [3.4, -2.5], "area_angstrom2": 51.3, "formula": "B45Cr62P52", "electron_barrier_eV": 1.01, "hole_barrier_eV": 0.94, "interface_energy_J_per_m2": 1.45, "rough_electron_barriers_at_the_semiconductors_upper_and_lower_faces_from_the_field_in_its_middle_eV": [0.84, 1.19], "k_mesh": [4, 4, 1], "largest_force_eV_per_angstrom": 0.072, "relaxation_settled": true, "thickest_mixed_layer_angstrom": 2.2, "contact_atoms": 62, "contact_atoms_over_3.6_angstrom_from_the_semiconductors": 37, "structure_from_the_learned_potential": {"lattice_angstrom": [[3.205, 6.409, 0.0], [-6.409, 3.205, 0.0], [1.983, 2.039, 36.319]], "species": ["Cr", "Cr", "Cr", "Cr", "Cr", "Cr", "Cr", "Cr", "Cr", "P", "Cr", "Cr", "Cr", "Cr", "Cr", "Cr", "Cr", "Cr", "P", "P", "P", "P", "P", "B", "B", "B", "B", "B", "P", "P", "P", "P", "P", "B", "B", "B", "B", "B", "P", "P", "P", "P", "P", "B", "B", "B", "B", "B", "P", "P", "P", "P", "P", "B", "B", "B", "B", "B", "P", "P", "P", "P", "P", "B", "B", "B", "B", "B", "P", "P", "P", "P", "P", "B", "B", "B", "B", "B", "P", "P", "P", "P", "P", "B", "B", "B", "B", "B", "P", "P", "P", "P", "P", "B", "B", "B", "B", "B", "P", "P", "P", "P", "P", "B", "B", "B", "B", "B", "P", "P", "Cr", "P", "P", "P", "Cr", "Cr", "Cr", "Cr", "Cr", "Cr", "Cr", "Cr", "P", "Cr", "Cr", "Cr", "Cr", "Cr", "Cr", "Cr", "Cr", "Cr", "Cr", "Cr", "Cr", "Cr", "Cr", "Cr", "Cr", "Cr", "Cr", "Cr", "Cr", "Cr", "Cr", "Cr", "Cr", "Cr", "Cr", "Cr", "Cr", "Cr", "Cr", "Cr", "Cr", "Cr", "Cr", "Cr", "Cr"], "cartesian_positions_angstrom": [[-0.542, 4.301, -14.179], [1.57, 3.169, -14.135], [-0.19, 1.345, -14.103], [-4.474, 3.511, -14.094], [1.234, 6.052, -14.096], [-2.735, 5.332, -14.076], [-2.349, 2.486, -14.068], [-0.88, 7.087, -14.03], [-3.048, 8.155, -14.008], [-0.299, 2.909, -12.396], [-0.726, 5.574, -12.124], [-2.496, 3.902, -12.126], [-2.93, 6.664, -12.118], [-3.214, 9.529, -12.092], [1.406, 4.644, -12.031], [-4.663, 4.925, -12.019], [-1.087, 8.386, -12.004], [-2.091, 1.219, -12.006], [1.573, 6.246, -10.232], [-1.513, 6.687, -10.232], [-4.773, 3.374, -10.224], [-4.774, 6.402, -10.207], [-1.691, 2.988, -10.189], [3.204, 6.405, -9.102], [-0.028, 3.165, -9.099], [-3.165, 6.458, -9.096], [0.009, 6.405, -9.039], [-3.213, 3.21, -9.01], [-0.031, 4.783, -7.956], [-0.008, 1.587, -7.951], [-3.189, 8.028, -7.948], [-3.17, 4.837, -7.952], [-0.0, 8.009, -7.906], [1.597, 4.809, -6.828], [-4.799, 4.813, -6.824], [-1.606, 8.007, -6.788], [-1.596, 1.605, -6.793], [-1.6, 4.809, -6.789], [-4.798, 3.212, -5.674], [1.601, 3.208, -5.684], [1.6, 6.405, -5.674], [-1.6, 3.206, -5.663], [-1.604, 6.409, -5.659], [0.002, 6.409, -4.532], [-3.202, 3.205, -4.531], [-3.209, 6.408, -4.535], [0.002, 0.001, -4.538], [0.004, 3.206, -4.535], [-3.205, 1.602, -3.399], [-3.205, 4.807, -3.399], [-3.205, 8.012, -3.399], [0.0, 1.602, -3.399], [0.0, 4.807, -3.399], [1.602, 4.807, -2.266], [-1.602, 1.602, -2.266], [-1.602, 4.807, -2.266], [-1.602, 8.012, -2.266], [-4.807, 4.807, -2.266], [1.602, 6.409, -1.133], [-1.602, 3.205, -1.133], [-1.602, 6.409, -1.133], [-4.807, 3.205, -1.133], [1.602, 3.205, -1.133], [-3.205, 6.409, 0.0], [0.0, 0.0, 0.0], [0.0, 3.205, 0.0], [0.0, 6.409, 0.0], [-3.205, 3.205, 0.0], [-3.205, 8.012, 1.133], [0.0, 1.602, 1.133], [0.0, 4.807, 1.133], [-3.205, 1.602, 1.133], [-3.205, 4.807, 1.133], [-1.602, 4.807, 2.266], [-1.602, 8.012, 2.266], [-4.807, 4.807, 2.266], [1.602, 4.807, 2.266], [-1.602, 1.602, 2.266], [-1.602, 6.409, 3.399], [-4.807, 3.205, 3.399], [1.602, 3.205, 3.399], [1.602, 6.409, 3.399], [-1.602, 3.205, 3.399], [-0.001, 3.204, 4.538], [0.0, 6.412, 4.533], [-3.203, 3.203, 4.536], [-3.206, 6.411, 4.534], [0.001, -0.001, 4.532], [0.002, 4.816, 5.666], [-3.204, 1.6, 5.678], [-3.205, 4.806, 5.666], [-3.207, 8.014, 5.667], [-0.006, 1.594, 5.672], [-1.598, 4.814, 6.792], [-1.613, 8.024, 6.802], [-4.809, 4.792, 6.803], [1.604, 4.827, 6.81], [-1.602, 1.575, 6.821], [-1.608, 3.201, 7.913], [1.596, 3.212, 7.913], [-1.587, 6.423, 7.933], [-4.815, 3.212, 7.943], [1.591, 6.382, 8.002], [-3.202, 3.191, 9.026], [-0.065, 3.203, 9.067], [-3.123, 6.385, 9.071], [-6.392, 3.224, 9.112], [-0.045, 6.392, 9.133], [-3.129, 1.632, 10.167], [-3.164, 4.746, 10.199], [-4.763, 6.469, 10.306], [-0.186, 4.755, 10.342], [-0.072, 1.589, 10.345], [-3.113, 8.126, 10.368], [-2.004, 4.326, 12.101], [1.556, 4.825, 12.109], [-1.89, 1.375, 12.123], [-4.47, 5.066, 12.132], [-4.192, 2.166, 12.138], [-6.241, 3.355, 12.262], [-0.163, 2.99, 12.275], [-2.706, 6.947, 12.318], [-0.467, 6.126, 12.482], [-4.225, 3.797, 14.14], [-2.144, 2.73, 14.144], [-2.499, 5.543, 14.176], [-2.891, 8.408, 14.191], [0.022, 1.635, 14.187], [1.417, 6.278, 14.198], [-4.641, 6.626, 14.198], [-0.32, 4.503, 14.214], [-0.692, 7.44, 14.285], [-1.936, 1.309, 16.215], [-6.227, 3.441, 16.2], [-4.088, 2.384, 16.197], [-0.538, 5.934, 16.226], [1.604, 4.863, 16.214], [-2.676, 6.999, 16.218], [-0.178, 3.084, 16.196], [-4.442, 5.216, 16.202], [-2.304, 4.152, 16.198], [1.433, 6.29, 18.217], [-2.837, 8.426, 18.214], [-0.705, 7.358, 18.222], [-0.362, 4.507, 18.219], [-4.632, 6.644, 18.216], [-2.495, 5.574, 18.219], [0.008, 1.66, 18.223], [-4.262, 3.797, 18.211], [-2.13, 2.732, 18.212], [1.594, 4.865, 20.2], [-2.672, 7.0, 20.226], [-0.536, 5.925, 20.221], [-0.177, 3.078, 20.232], [-4.446, 5.22, 20.232], [-2.316, 4.153, 20.247], [-6.201, 3.445, 20.222], [-4.08, 2.372, 20.237], [-1.957, 1.311, 20.235]]}, "structure_relaxed_in_r2scan": {"lattice_angstrom": [[3.205, 6.409, 0.0], [-6.409, 3.205, 0.0], [1.942, 2.024, 36.27]], "species": ["Cr", "Cr", "Cr", "Cr", "Cr", "Cr", "Cr", "Cr", "Cr", "P", "Cr", "Cr", "Cr", "Cr", "Cr", "Cr", "Cr", "Cr", "P", "P", "P", "P", "P", "B", "B", "B", "B", "B", "P", "P", "P", "P", "P", "B", "B", "B", "B", "B", "P", "P", "P", "P", "P", "B", "B", "B", "B", "B", "P", "P", "P", "P", "P", "B", "B", "B", "B", "B", "P", "P", "P", "P", "P", "B", "B", "B", "B", "B", "P", "P", "P", "P", "P", "B", "B", "B", "B", "B", "P", "P", "P", "P", "P", "B", "B", "B", "B", "B", "P", "P", "P", "P", "P", "B", "B", "B", "B", "B", "P", "P", "P", "P", "P", "B", "B", "B", "B", "B", "P", "P", "Cr", "P", "P", "P", "Cr", "Cr", "Cr", "Cr", "Cr", "Cr", "Cr", "Cr", "P", "Cr", "Cr", "Cr", "Cr", "Cr", "Cr", "Cr", "Cr", "Cr", "Cr", "Cr", "Cr", "Cr", "Cr", "Cr", "Cr", "Cr", "Cr", "Cr", "Cr", "Cr", "Cr", "Cr", "Cr", "Cr", "Cr", "Cr", "Cr", "Cr", "Cr", "Cr", "Cr", "Cr", "Cr", "Cr", "Cr"], "cartesian_positions_angstrom": [[-0.52, 4.315, -14.182], [1.589, 3.189, -14.113], [-0.158, 1.345, -14.106], [-4.431, 3.525, -14.084], [1.264, 6.064, -14.098], [-2.701, 5.359, -14.076], [-2.304, 2.512, -14.055], [-0.845, 7.095, -14.037], [-3.018, 8.165, -13.999], [-0.279, 2.929, -12.41], [-0.708, 5.577, -12.132], [-2.463, 3.957, -12.134], [-2.882, 6.725, -12.141], [-3.18, 9.542, -12.087], [1.435, 4.65, -12.016], [-4.652, 4.937, -12.023], [-1.064, 8.378, -11.969], [-2.001, 1.249, -11.996], [1.547, 6.264, -10.23], [-1.513, 6.646, -10.217], [-4.761, 3.386, -10.218], [-4.774, 6.399, -10.201], [-1.714, 3.008, -10.196], [3.199, 6.406, -9.115], [-0.04, 3.17, -9.115], [-3.161, 6.447, -9.092], [0.007, 6.404, -9.023], [-3.222, 3.196, -8.997], [-0.033, 4.778, -7.952], [-0.018, 1.593, -7.959], [-3.192, 8.026, -7.948], [-3.178, 4.829, -7.94], [-0.01, 8.007, -7.888], [1.594, 4.805, -6.826], [-4.807, 4.81, -6.824], [-1.612, 8.002, -6.779], [-1.6, 1.604, -6.789], [-1.604, 4.804, -6.785], [-4.805, 3.209, -5.672], [1.599, 3.205, -5.68], [1.598, 6.404, -5.674], [-1.602, 3.204, -5.659], [-1.608, 6.405, -5.655], [-0.001, 6.409, -4.531], [-3.206, 3.204, -4.531], [-3.211, 6.406, -4.532], [-0.001, -0.0, -4.537], [0.002, 3.207, -4.533], [-3.205, 1.602, -3.399], [-3.205, 4.807, -3.399], [-3.205, 8.012, -3.399], [0.0, 1.602, -3.399], [0.0, 4.807, -3.399], [1.602, 4.807, -2.266], [-1.602, 1.602, -2.266], [-1.602, 4.807, -2.266], [-1.602, 8.012, -2.266], [-4.807, 4.807, -2.266], [1.602, 6.409, -1.133], [-1.602, 3.205, -1.133], [-1.602, 6.409, -1.133], [-4.807, 3.205, -1.133], [1.602, 3.205, -1.133], [-3.205, 6.409, 0.0], [0.0, 0.0, 0.0], [0.0, 3.205, 0.0], [0.0, 6.409, 0.0], [-3.205, 3.205, 0.0], [-3.205, 8.012, 1.133], [0.0, 1.602, 1.133], [0.0, 4.807, 1.133], [-3.205, 1.602, 1.133], [-3.205, 4.807, 1.133], [-1.602, 4.807, 2.266], [-1.602, 8.012, 2.266], [-4.807, 4.807, 2.266], [1.602, 4.807, 2.266], [-1.602, 1.602, 2.266], [-1.602, 6.409, 3.399], [-4.807, 3.205, 3.399], [1.602, 3.205, 3.399], [1.602, 6.409, 3.399], [-1.602, 3.205, 3.399], [-0.002, 3.203, 4.54], [0.002, 6.412, 4.533], [-3.202, 3.204, 4.534], [-3.205, 6.411, 4.534], [0.002, -0.001, 4.53], [0.006, 4.815, 5.669], [-3.202, 1.602, 5.67], [-3.199, 4.807, 5.668], [-3.202, 8.015, 5.666], [-0.004, 1.593, 5.671], [-1.59, 4.815, 6.8], [-1.606, 8.02, 6.794], [-4.807, 4.797, 6.799], [1.612, 4.826, 6.81], [-1.603, 1.581, 6.815], [-1.601, 3.197, 7.914], [1.612, 3.213, 7.903], [-1.574, 6.43, 7.941], [-4.807, 3.208, 7.927], [1.589, 6.392, 7.992], [-3.197, 3.197, 9.008], [-0.04, 3.226, 9.071], [-3.119, 6.368, 9.07], [-6.388, 3.227, 9.079], [-0.036, 6.396, 9.143], [-3.154, 1.649, 10.163], [-3.15, 4.736, 10.178], [-4.751, 6.469, 10.314], [-0.17, 4.77, 10.322], [-0.072, 1.543, 10.35], [-3.143, 8.184, 10.381], [-2.07, 4.317, 12.136], [1.522, 4.878, 12.099], [-1.92, 1.387, 12.142], [-4.454, 5.007, 12.116], [-4.187, 2.133, 12.162], [-6.248, 3.342, 12.24], [-0.176, 2.958, 12.266], [-2.726, 6.947, 12.32], [-0.505, 6.102, 12.494], [-4.244, 3.767, 14.165], [-2.154, 2.724, 14.17], [-2.493, 5.557, 14.169], [-2.892, 8.406, 14.207], [0.01, 1.639, 14.183], [1.403, 6.282, 14.198], [-4.649, 6.619, 14.166], [-0.336, 4.476, 14.218], [-0.714, 7.419, 14.296], [-1.953, 1.306, 16.194], [-6.241, 3.439, 16.191], [-4.104, 2.393, 16.198], [-0.541, 5.939, 16.223], [1.595, 4.862, 16.197], [-2.689, 6.994, 16.206], [-0.176, 3.08, 16.182], [-4.446, 5.209, 16.177], [-2.314, 4.138, 16.192], [1.425, 6.288, 18.198], [-2.849, 8.427, 18.185], [-0.719, 7.356, 18.196], [-0.368, 4.506, 18.192], [-4.637, 6.638, 18.197], [-2.504, 5.57, 18.194], [-0.001, 1.66, 18.197], [-4.27, 3.797, 18.191], [-2.139, 2.73, 18.18], [1.587, 4.861, 20.162], [-2.679, 6.996, 20.196], [-0.548, 5.926, 20.182], [-0.188, 3.079, 20.195], [-4.449, 5.222, 20.191], [-2.321, 4.15, 20.221], [-6.212, 3.454, 20.19], [-4.095, 2.38, 20.207], [-1.972, 1.315, 20.192]]}}, {"contact_face": "(110)", "contact_strains_percent": [6.4, -2.5], "area_angstrom2": 41.1, "formula": "B36Cr51P40", "electron_barrier_eV": 0.88, "hole_barrier_eV": 1.06, "interface_energy_J_per_m2": 1.58, "rough_electron_barriers_at_the_semiconductors_upper_and_lower_faces_from_the_field_in_its_middle_eV": [0.66, 1.11], "k_mesh": [6, 4, 1], "largest_force_eV_per_angstrom": 0.075, "relaxation_settled": true, "thickest_mixed_layer_angstrom": 0.2, "contact_atoms": 51, "contact_atoms_over_3.6_angstrom_from_the_semiconductors": 35, "structure_from_the_learned_potential": {"lattice_angstrom": [[-6.409, 0.0, 0.0], [-3.205, -6.409, 0.0], [-0.705, 0.545, 36.191]], "species": ["Cr", "Cr", "Cr", "Cr", "Cr", "Cr", "Cr", "Cr", "Cr", "Cr", "Cr", "Cr", "Cr", "Cr", "P", "P", "P", "P", "B", "B", "B", "B", "P", "P", "P", "P", "B", "B", "B", "B", "P", "P", "P", "P", "B", "B", "B", "B", "P", "P", "P", "P", "B", "B", "B", "B", "P", "P", "P", "P", "B", "B", "B", "B", "P", "P", "P", "P", "B", "B", "B", "B", "P", "P", "P", "P", "B", "B", "B", "B", "P", "P", "P", "P", "B", "B", "B", "B", "P", "P", "P", "P", "B", "B", "B", "B", "P", "P", "Cr", "Cr", "P", "P", "Cr", "Cr", "Cr", "Cr", "Cr", "Cr", "Cr", "Cr", "Cr", "Cr", "Cr", "Cr", "Cr", "Cr", "Cr", "Cr", "Cr", "Cr", "Cr", "Cr", "Cr", "Cr", "Cr", "Cr", "Cr", "Cr", "Cr", "Cr", "Cr", "Cr", "Cr", "Cr", "Cr", "Cr", "Cr"], "cartesian_positions_angstrom": [[-5.033, -6.191, -14.016], [-4.579, -3.415, -14.015], [-2.309, -2.54, -13.955], [-4.1, -0.656, -13.954], [-2.772, -5.274, -13.95], [-6.841, -4.334, -13.95], [-6.409, -1.599, -13.926], [-2.569, -3.911, -12.089], [-7.042, -5.695, -12.089], [-6.582, -3.004, -12.048], [-6.236, -0.188, -12.047], [-4.805, -4.804, -11.993], [-4.375, -1.966, -11.976], [-2.032, -1.234, -11.974], [-4.743, -0.294, -10.218], [-1.663, -2.91, -10.217], [-4.804, -6.29, -10.198], [-4.806, -3.323, -10.2], [-6.38, -0.026, -9.096], [-6.436, -3.179, -9.096], [-3.211, -3.207, -9.04], [-6.399, -6.404, -9.039], [-6.445, -4.788, -7.957], [-3.163, -4.824, -7.957], [-6.407, -1.602, -7.939], [-3.202, -1.602, -7.913], [-4.804, -4.807, -6.839], [-4.809, -1.596, -6.794], [-1.595, -1.608, -6.794], [-8.009, -4.806, -6.787], [-4.802, -3.21, -5.679], [-1.599, -3.206, -5.66], [-1.602, 0.005, -5.679], [-4.806, 0.001, -5.661], [-3.206, -6.406, -4.534], [-6.406, -6.408, -4.534], [-6.404, -3.207, -4.534], [-3.204, -3.205, -4.533], [-3.205, -4.807, -3.399], [-6.409, -4.807, -3.399], [-6.409, -1.602, -3.399], [-3.205, -1.602, -3.399], [-4.807, -1.602, -2.266], [-1.602, -1.602, -2.266], [-4.807, -4.807, -2.266], [-8.012, -4.807, -2.266], [-4.807, 0.0, -1.133], [-1.602, 0.0, -1.133], [-4.807, -3.205, -1.133], [-1.602, -3.205, -1.133], [-3.205, -3.205, 0.0], [-6.409, -3.205, 0.0], [0.0, 0.0, 0.0], [-3.205, 0.0, 0.0], [-3.205, -1.602, 1.133], [-6.409, -1.602, 1.133], [-3.205, -4.807, 1.133], [-6.409, -4.807, 1.133], [-8.012, -4.807, 2.266], [-4.807, -4.807, 2.266], [-4.807, -1.602, 2.266], [-1.602, -1.602, 2.266], [-1.602, -3.205, 3.399], [-4.807, -3.205, 3.399], [-4.807, 0.0, 3.399], [-1.602, 0.0, 3.399], [-3.206, 0.003, 4.537], [-0.0, -0.004, 4.538], [-3.204, -3.2, 4.525], [-6.409, -3.206, 4.535], [-6.409, -4.803, 5.678], [-3.205, -4.799, 5.654], [-3.208, -1.603, 5.663], [-6.411, -1.614, 5.681], [-4.789, -4.78, 6.8], [-8.029, -4.78, 6.802], [-1.621, -1.627, 6.811], [-4.794, -1.628, 6.817], [-8.024, -6.406, 7.906], [-4.776, -6.406, 7.907], [-1.632, -3.209, 7.975], [-4.796, -3.215, 7.983], [-6.396, -6.246, 8.931], [-6.426, -3.174, 9.048], [-6.419, -0.032, 9.152], [-3.211, -3.291, 9.155], [-6.4, -1.654, 10.286], [-6.453, -4.628, 10.319], [-4.623, -0.09, 10.35], [-1.808, -0.046, 10.394], [-3.222, -4.857, 10.43], [-3.187, -1.914, 10.56], [-7.444, -2.288, 12.268], [-7.834, -5.074, 12.269], [-5.024, -1.56, 12.272], [-5.406, -4.334, 12.321], [-3.237, -3.338, 12.41], [-3.602, -6.089, 12.426], [-2.831, -0.55, 12.473], [-0.692, -1.072, 14.25], [-5.763, -5.615, 14.271], [-5.308, -2.886, 14.273], [-7.556, -3.789, 14.276], [-3.026, -1.972, 14.315], [-4.828, -0.134, 14.32], [-3.422, -4.736, 14.32], [-5.508, -4.25, 16.282], [-7.791, -5.173, 16.282], [-3.688, -6.087, 16.28], [-5.069, -1.507, 16.277], [-2.759, -0.598, 16.285], [-7.351, -2.431, 16.28], [-3.226, -3.344, 16.281], [-5.742, -5.632, 18.26], [-4.824, -0.138, 18.258], [-0.705, -1.056, 18.261], [-5.285, -2.884, 18.258], [-3.001, -1.969, 18.257], [-7.569, -3.8, 18.258], [-3.453, -4.718, 18.26], [-2.76, -0.592, 20.238], [-5.06, -1.514, 20.239], [-7.353, -2.422, 20.232], [-5.511, -4.258, 20.244], [-3.212, -3.339, 20.235], [-7.811, -5.176, 20.237], [-3.671, -6.093, 20.231]]}, "structure_relaxed_in_r2scan": {"lattice_angstrom": [[-6.409, 0.0, 0.0], [-3.205, -6.409, 0.0], [-0.698, 0.551, 36.163]], "species": ["Cr", "Cr", "Cr", "Cr", "Cr", "Cr", "Cr", "Cr", "Cr", "Cr", "Cr", "Cr", "Cr", "Cr", "P", "P", "P", "P", "B", "B", "B", "B", "P", "P", "P", "P", "B", "B", "B", "B", "P", "P", "P", "P", "B", "B", "B", "B", "P", "P", "P", "P", "B", "B", "B", "B", "P", "P", "P", "P", "B", "B", "B", "B", "P", "P", "P", "P", "B", "B", "B", "B", "P", "P", "P", "P", "B", "B", "B", "B", "P", "P", "P", "P", "B", "B", "B", "B", "P", "P", "P", "P", "B", "B", "B", "B", "P", "P", "Cr", "Cr", "P", "P", "Cr", "Cr", "Cr", "Cr", "Cr", "Cr", "Cr", "Cr", "Cr", "Cr", "Cr", "Cr", "Cr", "Cr", "Cr", "Cr", "Cr", "Cr", "Cr", "Cr", "Cr", "Cr", "Cr", "Cr", "Cr", "Cr", "Cr", "Cr", "Cr", "Cr", "Cr", "Cr", "Cr", "Cr", "Cr"], "cartesian_positions_angstrom": [[-5.036, -6.2, -14.025], [-4.575, -3.416, -14.023], [-2.311, -2.55, -13.972], [-4.095, -0.661, -13.973], [-2.782, -5.284, -13.976], [-6.835, -4.334, -13.974], [-6.406, -1.603, -13.943], [-2.535, -3.917, -12.136], [-7.082, -5.704, -12.143], [-6.593, -3.007, -12.059], [-6.228, -0.204, -12.063], [-4.807, -4.806, -12.012], [-4.409, -1.99, -11.981], [-1.99, -1.215, -11.98], [-4.709, -0.286, -10.229], [-1.703, -2.912, -10.229], [-4.805, -6.276, -10.196], [-4.81, -3.336, -10.197], [-6.359, -0.024, -9.115], [-6.46, -3.178, -9.117], [-3.226, -3.202, -9.032], [-6.39, -6.41, -9.031], [-6.452, -4.786, -7.96], [-3.162, -4.826, -7.959], [-6.41, -1.602, -7.954], [-3.206, -1.602, -7.903], [-4.807, -4.806, -6.845], [-4.817, -1.593, -6.795], [-1.594, -1.61, -6.795], [-8.011, -4.806, -6.786], [-4.804, -3.209, -5.682], [-1.599, -3.205, -5.661], [-1.606, 0.005, -5.683], [-4.81, 0.002, -5.661], [-3.21, -6.404, -4.534], [-6.408, -6.409, -4.534], [-6.403, -3.209, -4.534], [-3.205, -3.204, -4.534], [-3.205, -4.807, -3.399], [-6.409, -4.807, -3.399], [-6.409, -1.602, -3.399], [-3.205, -1.602, -3.399], [-4.807, -1.602, -2.266], [-1.602, -1.602, -2.266], [-4.807, -4.807, -2.266], [-8.012, -4.807, -2.266], [-4.807, 0.0, -1.133], [-1.602, 0.0, -1.133], [-4.807, -3.205, -1.133], [-1.602, -3.205, -1.133], [-3.205, -3.205, 0.0], [-6.409, -3.205, 0.0], [0.0, 0.0, 0.0], [-3.205, 0.0, 0.0], [-3.205, -1.602, 1.133], [-6.409, -1.602, 1.133], [-3.205, -4.807, 1.133], [-6.409, -4.807, 1.133], [-8.012, -4.807, 2.266], [-4.807, -4.807, 2.266], [-4.807, -1.602, 2.266], [-1.602, -1.602, 2.266], [-1.602, -3.205, 3.399], [-4.807, -3.205, 3.399], [-4.807, 0.0, 3.399], [-1.602, 0.0, 3.399], [-3.207, 0.004, 4.539], [0.0, -0.004, 4.542], [-3.206, -3.199, 4.528], [-6.409, -3.206, 4.539], [-6.411, -4.803, 5.68], [-3.206, -4.795, 5.657], [-3.21, -1.601, 5.665], [-6.41, -1.614, 5.683], [-4.79, -4.784, 6.8], [-8.034, -4.78, 6.804], [-1.622, -1.621, 6.804], [-4.794, -1.624, 6.819], [-8.023, -6.403, 7.905], [-4.79, -6.41, 7.895], [-1.632, -3.199, 7.967], [-4.796, -3.215, 7.98], [-6.402, -6.205, 8.888], [-6.428, -3.147, 9.046], [-6.432, -0.029, 9.15], [-3.21, -3.294, 9.16], [-6.418, -1.648, 10.311], [-6.457, -4.617, 10.286], [-4.629, -0.076, 10.338], [-1.829, -0.023, 10.347], [-3.206, -4.852, 10.442], [-3.196, -1.913, 10.546], [-7.378, -2.312, 12.329], [-7.826, -5.103, 12.28], [-5.024, -1.574, 12.281], [-5.448, -4.349, 12.323], [-3.248, -3.357, 12.399], [-3.622, -6.075, 12.449], [-2.811, -0.605, 12.475], [-0.691, -1.069, 14.271], [-5.751, -5.63, 14.284], [-5.298, -2.896, 14.296], [-7.558, -3.796, 14.283], [-3.019, -1.979, 14.336], [-4.818, -0.136, 14.302], [-3.424, -4.737, 14.323], [-5.506, -4.251, 16.271], [-7.784, -5.179, 16.269], [-3.684, -6.094, 16.274], [-5.07, -1.512, 16.264], [-2.75, -0.602, 16.273], [-7.339, -2.441, 16.277], [-3.216, -3.346, 16.289], [-5.739, -5.639, 18.248], [-4.812, -0.138, 18.233], [-0.698, -1.06, 18.245], [-5.273, -2.888, 18.241], [-2.997, -1.975, 18.23], [-7.558, -3.799, 18.236], [-3.454, -4.723, 18.234], [-2.756, -0.594, 20.213], [-5.045, -1.516, 20.21], [-7.349, -2.424, 20.197], [-5.506, -4.26, 20.207], [-3.199, -3.341, 20.203], [-7.812, -5.178, 20.207], [-3.658, -6.095, 20.205]]}}], "notes_on_the_results": {"notes": ["in cells 1 and 2 the two interfaces together are rich in the semiconductor's anions, as the search could choose among a face's endings and add atoms; a real contact with fewer to draw on could have another barrier", "in 1 of its 2 cells the two crystals have mixed, so the interface isn't abrupt: the barrier there is that of the mixed layer found, and not of the contact's own crystal and face, and the interface energy includes the heat of that reaction, as far as this thin cell and short search let it go", "the search could add or remove atoms at the chemical potentials given, as if from a reservoir, and the interface energy includes what that gained; had the two crystals been their only source, with pure elements left over, the same cells would give 1.97 J/m², or less if those elements reacted in turn"]}, "run_times": ["structure search with the learned potential PET-MAD, 4 runs (113 to 160 atoms): 674 to 1,068 s each on 16 vCPUs (AMD EPYC, Intel Xeon).", "r²SCAN relaxation in our DFT code, 2 runs (127 to 159 atoms): 116 to 153 s each on 16 vCPUs (AMD EPYC, Intel Xeon).", "r²SCAN single point in our DFT code (159 atoms): 801 s on 16 vCPUs (AMD EPYC).", "r²SCAN single point in our DFT code (127 atoms): 161 s on 16 vCPUs (AMD EPYC)."]}